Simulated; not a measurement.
{"formula": "Rb2NaSnOF5", "space_group": "I4mm", "property": "effective masses", "method": {"name": "r²SCAN without spin–orbit coupling or phonons, as the bare bands' conductivity masses, averaged over each edge's carriers at 300 K", "program": "The DFT code and BoltzTraP2 26.3.1", "known_error": "We have no test on bands as narrow as its holes', whose masses depend strongly on the functional, and whose real carriers often hop as small polarons, while in our tests the electrons' masses of 12 semiconductors were 8% off HSE06's."}, "notes": ["A carrier's mass is the harmonic mean over directions.", "The distance to the next band is the least at one k-point, among the states within 0.1 eV of the edge.", "The remaining notes are on the crystal's structure and ground state.", "The gap of a halide in r²SCAN is typically 25 to 35% too narrow, by our tests."], "values": {"electron_mass_mₑ": 0.59, "electron_masses_by_direction_mₑ": {"in the ab plane": 0.61, "along c": 0.54}, "electron_density_of_states_mass_mₑ": 0.58, "effective_density_of_conduction_states_at_300_K_per_cm3": 1.1e+19, "conduction_bottom_at": "Γ", "distance_to_the_next_conduction_band_eV": 3.63, "hole_mass_mₑ": 3.9, "hole_masses_by_direction_mₑ": {"in the ab plane": 3.0, "along c": 10}, "hole_density_of_states_mass_mₑ": 8.1, "effective_density_of_valence_states_at_300_K_per_cm3": 5.8e+20, "valence_top_at": "Γ", "distance_to_the_next_valence_band_eV": 0.0}, "structure": {"cell": {"a": 6.066, "c": 8.864}, "sites": [["Rb", "4b", 0, 0.5, 0], ["Na", "2a", 0, 0, 0.227], ["Sn", "2a", 0, 0, 0.7635], ["O", "2a", 0, 0, 0.9771], ["F", "2a", 0, 0, 0.535], ["F", "8c", 0.2364, 0.2364, 0.7383]], "relaxed_in": "r²SCAN", "starting_structure": "a calculated one from the Open Quantum Materials Database"}, "ground_state": {"method": "r²SCAN", "program": "dft", "energy_above_hull_meV_per_atom": 53, "magnetic_order": "none"}, "notes_on_the_results": {"notes": ["Two bands meet at the valence top, to within 5 meV."]}, "run_times": {"this_property": ["r²SCAN single point with band energies, 2 runs (10 atoms, 75 k-points): 13 s (bands at 105 k-points) and 16 s (bands at 40 k-points) on 4 vCPUs.", "r²SCAN single point with band energies, 3 runs (10 atoms, 75 k-points): from 6 s (bands at 176 k-points) to 43 s (bands at 320 k-points) on 16 vCPUs, summing to 65 s.", "BoltzTraP2, band interpolation and Boltzmann transport (10 atoms, 3 bands, 297 irreducible k-points): 6 s on 4 vCPUs (AMD EPYC).", "Together these used 20 vCPU-minutes."]}}